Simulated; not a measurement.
{"formula": "Ba5Zn4Ga", "space_group": "P4/mmm", "property": "orbital make-up of the electronic states", "method": {"name": "r²SCAN, with Löwdin's projections of the states", "program": "our DFT code", "known_error": "In our tests on 61 crystals, our DFT code and VASP agreed within 0.05 eV on a centre and 1 point on a share nine times in ten, but another choice of orbitals often changes a share by 10 to 60% of itself, and typically moves a centre by 0.1 eV, or by 0.3 for an early metal's d and 0.7 for a metal's p."}, "notes": ["Our DFT code projects the states on free atoms' orbitals, made orthogonal by Löwdin's method, and our own script averages over energy, so counts and shares are approximate.", "A shell's centre is the mean energy of the middle 80% of its filled states, over all its element's atoms, and its marks are the means around their 10% and 90% points. Its count includes its share of the bonds, so a formally empty shell has one too.", "In our tests against measurement (in arXiv:1505.05245 and arXiv:2007.11150), r²SCAN put the d states of Zn and Cd 1.6 to 3.2 eV too high.", "Energies are from the Fermi level, and states are counted down to −17 eV. A shell may have gaps between its marks, so its centre is a mean and needn't be a level. Weight in a distant band can pull a mark far out, and the centre too.", "Densities of states are of both spins, and are converged to about 5%, except beside narrow peaks and in dips. Those at the Fermi level are averaged over about 0.1 eV, so beside a steep edge they take in its tail.", "The rest of the states lies in shells that aren't named, such as most elements' outer s, or in no orbital, as between the atoms. Most metals' empty p shells aren't projected on, so their neighbours' counts and shares take in part of that weight.", "The empty d shell of Ba is projected on for the shares, and not for the counts.", "The d shell of Ba is wide enough to take in part of the neighbours' states, so its weight at the Fermi level can be too high.", "These states are calculated without spin–orbit coupling, which would split Ba 5p."], "values": {"filled_shells": {"Ba 5p": {"electrons_per_atom": 6.0, "centre_eV": -14.05, "lower_mark_eV": -14.4, "upper_mark_eV": -13.7}, "Zn 3d": {"electrons_per_atom": 10.0, "centre_eV": -7.24, "lower_mark_eV": -7.3, "upper_mark_eV": -7.2}, "Ga 4s": {"electrons_per_atom": 1.7, "centre_eV": -5.52, "lower_mark_eV": -6.1, "upper_mark_eV": -4.1}, "Ga 4p": {"electrons_per_atom": 2.7, "centre_eV": -0.9, "lower_mark_eV": -4.8, "upper_mark_eV": -0.2}}, "states_at_the_fermi_level_per_eV_per_atom": 0.67, "mean_states_per_eV_per_atom_in_ranges_from_the_fermi_level": {"−1.5 to 0 eV": 0.71, "−0.3 to 0 eV": 0.8, "0 to 0.3 eV": 0.65, "0 to 1.5 eV": 0.7}, "shares_at_the_fermi_level_percent": {"Ba 5d": 58, "Ga 4p": 12, "Ga 4s": 1, "the rest": 29}, "states_at_the_fermi_level_per_eV_per_atom_of_its_element": {"Ba 5d": 0.79, "Zn 3d": 0.005, "Ga 4s": 0.042, "Ga 4p": 0.78}}, "structure": {"cell": {"a": 4.072, "c": 20.402}, "sites": [["Ba", "1a", 0, 0, 0], ["Ba", "2g", 0, 0, 0.2002], ["Ba", "2g", 0, 0, 0.4014], ["Zn", "2h", 0.5, 0.5, 0.0985], ["Zn", "2h", 0.5, 0.5, 0.2996], ["Ga", "1d", 0.5, 0.5, 0.5]], "relaxed_in": "r²SCAN", "starting_structure": "a calculated one from the Alexandria database"}, "ground_state": {"method": "r²SCAN", "program": "our DFT code", "energy_above_hull_meV_per_atom": 51, "magnetic_order": "none"}, "notes_on_the_results": {"notes": ["Within 1.5 eV of the Fermi level the density of states, per eV and atom and averaged over about 0.1 eV, is highest (1.12) at −0.40 eV. It stays above half of that from −1.03 to +1.08 eV. Within 1.5 eV of the Fermi level it is lowest (0.19) at the lower end of that range."]}, "run_times": {"this_property": ["Our DFT code, r²SCAN single point with density of states, 2 runs (10 atoms, 243 k-points, 1,024-point k-mesh for the density of states): 24 to 26 s each on 16 vCPUs (AMD EPYC).", "Of these, the runs added for the analysis of the shells (methods run: r²SCAN) used 6.9 vCPU-minutes.", "Of these, the runs added for the analysis of the Fermi level (methods run: r²SCAN) used 6.4 vCPU-minutes.", "A calculation may also rest on runs that weren't added for it."]}}